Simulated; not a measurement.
{"formula": "CaPtGeO6", "space_group": "P-31c", "property": "lattice thermal conductivity", "of": {"temperature_K": 300}, "method": {"name": "the phonons' Boltzmann equation with three-phonon, four-phonon and isotope scattering but none by spins, and wave-like tunnelling between branches, on forces from r²SCAN", "program": "The DFT code, phono3py 4.13 and FourPhonon 1.3, with our own scripts for the force constants", "known_error": "In our test of r²SCAN near 300 K on 44 crystals that are bonded in three dimensions, it lay typically 13% above single crystals' measured values and 50% above polycrystals', and one in ten was off by a factor of 2. None of those was a metal or a magnet, or held hydrogen."}, "notes": ["The crystal is taken as perfectly ordered, and any mixing of its elements on one kind of site, as in a solid solution, would usually lower the conductivity, and greatly if their masses differ widely.", "The conductivity is a mean over directions, for the perfect lattice as it is at 0 K, whether or not that survives to this temperature.", "The force constants were fitted to the forces in 78 randomly displaced supercells, without the long-range forces of Born charges, for which the crystal's gap in r²SCAN is too narrow.", "The forces are those of the antiferromagnetic state that was calculated, at 0 K. Heat that the spins carry is left out, and so is their scattering of phonons. That scattering would lower the lattice's part, above all where the spins are disordered. In our test at 300 K, MnF₂, MnO and MnTe, and NiO and Fe₂O₃ with a U, came out at 0.7 to 1.4 times their measured conductivities, but Cr₂O₃ at 3.4 times.", "The strongest bonds set the cubic forces' share, which says little of a loosely held atom.", "The carriers' medians are weighted by the heat that each mode carries, and that of the free path needn't be the product of the other two. These medians follow whichever modes still carry the heat, so more scattering can raise them.", "The carriers' speed along a direction is only its part that way, and the figures that name no direction are of the mean.", "Branches are counted from the lowest at each wavevector.", "The phonons' mesh has 405 wavevectors, and a listed mode's share of the heat is that of all its equivalent wavevectors together. The modes nearest Γ also stand for the longer waves that the mesh misses, so their shares, and those of the lowest frequencies, depend on the mesh.", "Tunnelling between branches is in the conductivity, and is left out of the shares of the heat and of the medians.", "The heat capacity and the diffusivity too are the vibrations' alone.", "Wavevectors q are in the reciprocal axes of the conventional cell.", "The values leave out spin–orbit coupling.", "The remaining notes are on the crystal's structure and ground state.", "With spin–orbit coupling a gap in r²SCAN is usually too narrow, so it needn't be nearer the real one than the gap without.", "The magnetic orders were compared without spin–orbit coupling, which is strong on Pt, and can change which is lowest.", "r²SCAN can choose the wrong magnetic order, or give one to a crystal that really has none."], "caution": "The crystal's structure or ground state is in some doubt; see the notes after the results.", "values": {"conductivity_W_per_m_K": 9.6, "conductivity_by_axis_W_per_m_K": {"a": 12, "b": 12, "c": 3.9}, "isotopically_pure_conductivity_W_per_m_K": 9.7, "conductivity_in_100_nm_grains_W_per_m_K": 6.3, "conductivity_by_axis_within_one_100_nm_grain_W_per_m_K": {"a": 8.2, "b": 8.2, "c": 2.5}, "frequency_below_which_heat_is_carried_in_100_nm_grains_cm-1": {"50%": 91, "90%": 155}, "percent_of_heat_by_the_lowest_three_branches_in_100_nm_grains": 46, "lattice_thermal_diffusivity_mm2_per_s": 3.8, "isochoric_heat_capacity_MJ_per_m3_K": 2.49, "heat_carriers": {"median_free_path_nm": 35, "median_speed_km_per_s": 2.9, "median_lifetime_ps": 12, "percent_of_heat_capacity_that_carries_half_the_heat": 1.7}, "heat_carriers_along_the_best_direction": {"median_speed_km_per_s": 2.4, "median_lifetime_ps": 12, "percent_of_heat_capacity_that_carries_half_the_heat": 1.1}, "heat_carriers_along_the_worst_direction": {"median_speed_km_per_s": 1.8, "median_lifetime_ps": 15, "percent_of_heat_capacity_that_carries_half_the_heat": 0.52}, "frequency_below_which_heat_is_carried_cm-1": {"50%": 80, "90%": 145}, "percent_of_heat_by_frequency_cm-1": {"0 to 40": 13, "40 to 60": 21, "60 to 80": 17, "80 to 100": 16, "100 to 120": 13, "120 to 140": 9, "140 to 160": 6, "160 to 180": 1, "over 180": 5}, "percent_of_heat_by_branch": {"1": 14, "2": 15, "3": 26, "4": 6, "5": 13, "6": 12, "7 to 54": 13}, "modes_that_carry_the_most_heat": [{"branch": 3, "at": "q = (1/9, 0, 0)", "equivalent_wavevectors": 6, "frequency_cm-1": 55, "speed_km_per_s": 6.3, "lifetime_ps": 40, "percent_of_heat": 9.1}, {"branch": 3, "at": "q = (1/9, 0, 1/5)", "equivalent_wavevectors": 12, "frequency_cm-1": 61, "speed_km_per_s": 5.7, "lifetime_ps": 15, "percent_of_heat": 4.5}, {"branch": 2, "at": "q = (1/9, 0, 1/5)", "equivalent_wavevectors": 12, "frequency_cm-1": 34, "speed_km_per_s": 3.3, "lifetime_ps": 36, "percent_of_heat": 3.7}, {"branch": 1, "at": "q = (1/9, 0, 1/5)", "equivalent_wavevectors": 12, "frequency_cm-1": 30, "speed_km_per_s": 2.7, "lifetime_ps": 48, "percent_of_heat": 3.2}, {"branch": 2, "at": "q = (1/9, 0, 0)", "equivalent_wavevectors": 6, "frequency_cm-1": 30, "speed_km_per_s": 3.5, "lifetime_ps": 32, "percent_of_heat": 2.3}, {"branch": 5, "at": "q = (1/9, 1/9, 0)", "equivalent_wavevectors": 6, "frequency_cm-1": 92, "speed_km_per_s": 5.8, "lifetime_ps": 14, "percent_of_heat": 1.8}, {"branch": 3, "at": "q = (0, 0, 1/5)", "equivalent_wavevectors": 2, "frequency_cm-1": 30, "speed_km_per_s": 4.3, "lifetime_ps": 64, "percent_of_heat": 1.8}, {"branch": 6, "at": "q = (2/9, 0, 1/5)", "equivalent_wavevectors": 12, "frequency_cm-1": 108, "speed_km_per_s": 4.9, "lifetime_ps": 9.1, "percent_of_heat": 1.5}], "heat_capacity_weighted_anharmonic_linewidth_percent_of_frequency": 1.3, "cubic_forces_at_classical_thermal_displacements_percent_of_harmonic": 14, "four_phonon_percent_of_heat_carrying_phonons_scattering": 4, "tunnelling_percent_of_conductivity": 2}, "structure": {"cell": {"a": 5.067, "c": 10.054}, "sites": [["Ca", "2b", 0, 0, 0], ["Pt", "2c", "1/3", "2/3", 0.25], ["Ge", "2d", "2/3", "1/3", 0.25], ["O", "12i", 0.0089, 0.3682, 0.6469]], "relaxed_in": "r²SCAN", "starting_structure": "a calculated one from the Alexandria database"}, "ground_state": {"method": "r²SCAN", "program": "dft", "energy_above_hull_meV_per_atom": 99, "magnetic_order": "antiferromagnetic"}, "notes_on_the_results": {"notes": ["The conductivity would be 4% higher without four-phonon scattering, and unchanged in the relaxation-time approximation.", "Our own correction for the longest sound waves, which phono3py's mesh samples poorly, gives 11% of the conductivity.", "The grains' walls are taken to scatter every phonon. The conductivity in grains includes 0.22 W/(m K) of tunnelling, which was calculated again with the walls' scattering added to the modes' widths. The values by axis within one grain include tunnelling.", "By the fitted force constants, the lowest optical mode at Γ is 67 cm⁻¹, moving the atoms mostly perpendicular to c, with 55% of its kinetic energy on Pt, 25% on O and 21% on Ge; and the lowest mode of the waves that double the cell, at A, is 45 cm⁻¹, moving the atoms mostly perpendicular to c, with 51% of its kinetic energy on Pt, 24% on O and 19% on Ge. A mode can be low because its atoms are heavy, so these shares needn't show which atom is held most loosely.", "A separate calculation of its harmonic spectrum, by frozen waves, found no imaginary mode at its own wavevectors.", "The remaining notes are on the crystal's structure and ground state.", "Without a U, the gap in r²SCAN of a compound with moments on an open d shell can be several times too narrow.", "By the formula's charges, its Pt has four 5d electrons, and in an octahedron spin–orbit coupling usually leaves such an ion with no moment (J = 0). So the real crystal may well have no moments on Pt, and no order of them. In our tests K₂OsBr₆ and Ba₂YIrO₆ kept their moments even with the coupling, though both are really non-magnetic (Warzanowski et al., doi:10.1103/PhysRevB.108.125120, 2023; and Hammerath et al., arXiv:1707.06027, 2017)."]}, "run_times": {"this_property": ["Drawing of randomly displaced supercells: 2 s on 4 vCPUs (AMD EPYC).", "r²SCAN single point, 82 runs (spin-polarised): from 25 s (54 atoms, 3×3×3 k-mesh) to 2.6 min (72 atoms, 3×3×3 k-mesh) on 16 vCPUs, summing to 94 min.", "phono3py and FourPhonon, phonon Boltzmann transport with three-phonon scattering and randomly sampled four-phonon processes, after a fit of force constants to given forces (18 atoms, 405 three-phonon q-points): 3.4 min on 16 vCPUs (AMD EPYC).", "Together these used 26 vCPU-hours."]}}